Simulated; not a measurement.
{"formula": "Mg3WO6", "space_group": "R-3", "property": "point defect", "of": {"defect": "W on Mg's site"}, "method": {"name": "r²SCAN supercell at one k-point, searched from several starting structures in PBEsol, relaxed in VASP, given its energies by single points in our DFT code, corrected for its size, and set against HSE06's band edges", "program": "VASP 6.6.1 for the supercells' structures, with our DFT code for their energies, our DFT code for the band edges and the permittivity, our DFT code for the search for higher spins, and pydefect 0.10.1 for the correction", "known_error": "This sort of defect wasn't checked systematically, but donors' levels deeper than 0.1 eV were 0.4 eV from measured ones on average, and anion vacancies' 0.6 eV; formation energies were 0.5 eV off for Schottky and Frenkel pairs, nearly all in halides, and a like calculation of neutral oxygen vacancies was 0.8 eV off. All those tests but the oxygen vacancies' had VASP's energies for the supercells, and not our DFT code's. For those energies the cells weren't relaxed again in our DFT code, which would usually change the energies only slightly. A capture's relaxation and emission peak are more sensitive to that."}, "notes": ["Charges from +4 to −2 were calculated, in a supercell of 80 atoms whose images lie 10.2 Å apart. There, at one mean-value k-point, away from Γ, VASP relaxed 29 defect structures with PBEsol, and then, with r²SCAN, the best at each charge that the defect held. A relaxation stops, often at its first step in the second functional, once it is predicted to gain under 4 meV more in the first or 8 meV in the second, and that gain is counted. One that runs out of steps may have up to 50 meV left. The size correction (after Kumagai and Oba) uses a static permittivity of 15 to 22 by axis.", "Where W has a partly filled d or f shell, its levels are less sure, since r²SCAN misplaces such a shell.", "The remaining notes are on the crystal's structure and ground state.", "In a wide-gap oxide of Ti, V, Nb, Ta, Mo or W, the gap in r²SCAN is typically 0 to 15% below the measured edge of absorption, by our tests.", "With spin–orbit coupling a gap in r²SCAN is usually too narrow, so it needn't be nearer the real one than the gap without."], "caution": "Some of these results are doubtful; see the notes after them.", "structure": {"cell": {"a": 8.619, "c": 10.155}, "sites": [["Mg", "18f", 0.0423, 0.2698, 0.2075], ["W", "3a", 0, 0, 0], ["W", "3b", 0, 0, 0.5], ["O", "18f", 0.0211, 0.1862, 0.8859], ["O", "18f", 0.0248, 0.1979, 0.3974]], "relaxed_in": "r²SCAN", "starting_structure": "a calculated one from the Alexandria database"}, "values": {"host_band_gap_eV": 4.81, "stable_charges": [4, 3, 2, 1, 0, -1], "further_charges_may_be_stable": true, "transition_levels": [{"charges": "+4/+3", "above_valence_band_eV": null, "below_conduction_band_eV": null}, {"charges": "+3/+2", "above_valence_band_eV": null, "below_conduction_band_eV": null}, {"charges": "+2/+1", "above_valence_band_eV": 3.72, "below_conduction_band_eV": 1.09}, {"charges": "+1/0", "above_valence_band_eV": 4.04, "below_conduction_band_eV": 0.77}, {"charges": "0/-1", "above_valence_band_eV": 4.56, "below_conduction_band_eV": 0.25}], "formation_energy_with_fermi_level_at_valence_band_top_eV": {"+4": null, "+3": -8.79, "+2": -5.58, "+1": -1.86, "0": 2.18, "-1": 6.74, "-2": 11.64}, "formation_energy_with_fermi_level_in_mid_gap_eV": null, "growth_for_these_energies": {"favours_the_defect": "most", "chemical_potentials_from_elements_at_0_K_eV": {"W": 0.0, "Mg": -2.62}, "in_equilibrium_with": ["the phases into which the crystal would decompose, in its place", "elemental W", "solid MgO from the Materials Project", "solid MgWO₄ from the Materials Project"]}, "opposite_growth": {"chemical_potentials_from_elements_at_0_K_eV": {"W": -6.68, "Mg": -4.85}, "in_equilibrium_with": ["the phases into which the crystal would decompose, in its place", "O₂ gas at 1000 K and 1 bar", "solid MgO from the Materials Project", "solid MgWO₄ from the Materials Project"], "adds_to_formation_energy_eV": 4.46}, "unpaired_electrons": {"+4": 0, "+3": 1, "+2": 0, "+1": 1, "0": 2, "-1": 1}}, "ground_state": {"method": "r²SCAN", "program": "our DFT code", "energy_above_hull_meV_per_atom": 33, "magnetic_order": "none"}, "notes_on_the_results": {"notes": ["Aligned by the mean electrostatic potential, HSE06's valence-band top lies 0.76 eV below r²SCAN's, and its conduction-band bottom 0.40 eV above r²SCAN's, whose gap is 3.65 eV with the supercell's settings. These values leave out spin–orbit coupling, which narrows the ground state's gap by 0.10 eV. Unless it is said below, a deep level stays put while those edges move, so its depth changes by that edge's shift.", "The formation energies and levels are from single points in our DFT code with r²SCAN, at the same k-point, on the structures that VASP relaxed: the perfect cell's and the defect's at charges of +4, +3, +2, +1, 0, −1 and −2. The elements' energies are our DFT code's too, as the chemical potentials are. The structures, the spins, the orbitals that decide which states count and the relaxation that follows a capture are VASP's. So are r²SCAN's own gap and band edges above, and the energy by which the perfect crystal traps a carrier, which therefore compares only roughly with the energies here.", "At a charge of +4, it has 6 O at 1.82 to 2.02 Å, where Mg had 6 O at 2.01 to 2.22 Å. At a charge of +3, with one unpaired electron and 71% of the atoms' spin on one W, it has 6 O at 1.83 to 2.10 Å, where Mg had 6 O at 2.01 to 2.22 Å. At a charge of +2, it has 6 O at 1.89 to 2.21 Å, where Mg had 6 O at 2.01 to 2.22 Å, and lies 0.3 Å off the site. At a charge of +1, with one unpaired electron and 64% of the atoms' spin on one W, it has 6 O at 1.97 to 2.20 Å, where Mg had 6 O at 2.01 to 2.22 Å, and lies 0.3 Å off the site. At a charge of 0, with two unpaired electrons and 57% of the atoms' spin on one W, it has 6 O at 1.98 to 2.18 Å, where Mg had 6 O at 2.01 to 2.22 Å, and lies 0.3 Å off the site.", "These energies put the crystal 33 meV per atom above its competing phases of other formulas, so it is taken as level with them, which narrows the chemical potentials' range or fixes them.", "Where a closed shell's last filled and first empty orbitals lay close in energy and were at least partly localised, our DFT code relaxed it in r²SCAN both without spin and as a triplet. For the charge of 0, where they lay 0.35 eV apart, the triplet was then relaxed in VASP too, and there it lies 0.20 eV lower than the closed shell, and so takes its place. For the charge of −2, where they lay 0.12 eV apart, the triplet was then relaxed in VASP too, and there it puts an electron into the conduction band, and so isn't counted as a state of the defect; its total energy is 0.20 eV lower than the closed shell's. With the true, wider gap the defect might hold such a triplet, so the spin at −2 is unsure in r²SCAN. No state with opposed spins and no net moment was sought.", "O₂ is taken as no richer than at 1000 K and 1 bar, and all else is at 0 K. With the Fermi level near enough to the valence-band top its energy is below zero, so it would form until it had pushed the Fermi level back.", "At a charge of −2, where it isn't stable, the last carriers may be the band's own, which only so small a cell holds near the defect. The size correction reaches 2.0 eV, so the energy at a charge of +4 is less sure. The level (0/−1) lies inside r²SCAN's own conduction band, and would leave the gap if it moved with that edge to HSE06's. By this method, the last electron at a charge of −1 is bound hardly more deeply, if at all, than one that traps itself in the perfect crystal, which gains 0.83 eV with its self-interaction avoided. So it may belong or pass to the host, and that charge may not be stable. Its structure at a charge of −1 isn't described here, and may differ by bonds that are broken or made. Each charge's spin was chosen at a k-point that splits degenerate levels, and in PBEsol unless another came close there or a triplet was run as above, so a higher one may be the true one. Only the nearest neighbours are listed, so longer bonds may be left out. In such a compound of W, HSE06's gap may be too wide as well as too narrow, and the levels' depths err with it. The edges' error also passes into the formation energies of charged states, and of those with a shallow or localised carrier.", "At one or more charges, the potentials at the distant atoms, on which the correction for the supercell's size is aligned, disagree among themselves. So that correction is unusually uncertain there, and the values that it's likeliest to spoil aren't given."]}, "run_times": {"this_property": ["Our DFT code, r²SCAN single point (20 atoms, 54 k-points): 12 s on 4 vCPUs (AMD EPYC).", "Our DFT code, HSE06 single point with band energies (20 atoms, 3×3×3 k-mesh, bands at 5 k-points): 60 s on 16 vCPUs (AMD EPYC).", "Our DFT code, r²SCAN single point with band energies (20 atoms, 108 k-points, bands at 4 k-points): 12 s on 4 vCPUs (AMD EPYC).", "Our DFT code, r²SCAN DFPT Γ-point phonons, permittivity and Born charges with their ground state (20 atoms, 54 k-points, further k-points of its own for the field's response): 34 s on 16 vCPUs (AMD EPYC).", "pydefect, finite-size charge corrections, 34 runs: 2 to 3 s each on 4 vCPUs, summing to 75 s.", "Our DFT code, r²SCAN relaxation of a supercell's atoms, to compare its spins, 4 runs (80 atoms, 1 k-point): from 53 s (3 steps) to 22 min (spin-polarised, 9 steps) on 4 vCPUs (Intel Xeon), summing to 28 min.", "Our DFT code, r²SCAN single point, 8 runs (80 atoms, 1 k-point): from 16 s to 45 s (both of those: charged cell) on 4 vCPUs (Intel Xeon), summing to 4.0 min.", "Its runs, timed or not, include those on the perfect crystal, and any on an element, but not those behind its hull of competing phases."]}}